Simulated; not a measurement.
{"formula": "C15H12Au2Cl6N4", "space_group": "P-1", "property": "Bader charges", "method": {"name": "r²SCAN+rVV10, with Bader's analysis of the density", "program": "our DFT code", "known_error": "In our tests on over 100 crystals, our DFT code's and VASP's mean charges of an element differed by 0.01 e in the median, and by about 0.3 e at most, in perchlorates, where our DFT code's match a calculation with all the electrons."}, "notes": ["Sites are numbered by element in the order of the structure's list, and are given only where an element's atoms differ by 0.05 e or more.", "A Bader charge is not an oxidation state: in a salt it's usually smaller, and in an alloy it also counts how the atoms share the space.", "Our own script averages the atoms' charges, and gives any maximum of the density on a bond between two like atoms of a non-metal or metalloid to those atoms.", "The values leave out spin–orbit coupling."], "caution": "The crystal's structure or ground state is in some doubt; see the notes after the results.", "structure": {"cell": {"a": 10.396, "b": 10.468, "c": 10.703, "alpha": 67.45, "beta": 71.51, "gamma": 78.13}, "sites": [["Au", "2i", 0.0173, 0.1399, 0.0768], ["Au", "2i", 0.3119, 0.3618, 0.1022], ["C", "2i", 0.0095, 0.672, 0.5414], ["C", "2i", 0.0325, 0.4849, 0.2396], ["C", "2i", 0.0622, 0.5443, 0.6272], ["C", "2i", 0.0757, 0.7366, 0.401], ["C", "2i", 0.1861, 0.4774, 0.5702], ["C", "2i", 0.195, 0.6667, 0.3473], ["C", "2i", 0.198, 0.1605, 0.4048], ["C", "2i", 0.2501, 0.5395, 0.4306], ["C", "2i", 0.3712, 0.0787, 0.6287], ["C", "2i", 0.3869, 0.7784, 0.5059], ["C", "2i", 0.4019, 0.1611, 0.4871], ["C", "2i", 0.419, 0.8561, 0.365], ["C", "2i", 0.4622, 0.0731, 0.7011], ["C", "2i", 0.4783, 0.7693, 0.5822], ["C", "2i", 0.4832, 0.7009, 0.7228], ["N", "2i", 0.1098, 0.2879, 0.3775], ["N", "2i", 0.1319, 0.3824, 0.2452], ["N", "2i", 0.3328, 0.1891, 0.3891], ["N", "2i", 0.4034, 0.273, 0.2632], ["H", "2i", 0.0355, 0.5728, 0.1443], ["H", "2i", 0.0362, 0.8351, 0.3363], ["H", "2i", 0.1582, 0.0926, 0.5119], ["H", "2i", 0.2012, 0.109, 0.332], ["H", "2i", 0.2292, 0.3813, 0.6353], ["H", "2i", 0.2477, 0.7124, 0.2377], ["H", "2i", 0.2817, 0.0221, 0.6801], ["H", "2i", 0.2954, 0.725, 0.5567], ["H", "2i", 0.3468, 0.4922, 0.3835], ["H", "2i", 0.3518, 0.864, 0.3026], ["H", "2i", 0.4125, 0.6364, 0.811], ["H", "2i", 0.4404, 0.0134, 0.8124], ["Cl", "2i", 0.0701, 0.8776, 0.6913], ["Cl", "2i", 0.1029, 0.1671, 0.8447], ["Cl", "2i", 0.1968, 0.791, 0.9574], ["Cl", "2i", 0.2075, 0.4597, 0.9259], ["Cl", "2i", 0.2341, 0.0652, 0.1084], ["Cl", "2i", 0.4853, 0.6587, 0.0543]], "relaxed_in": "r²SCAN+rVV10", "starting_structure": "a measured one from the Crystallography Open Database"}, "values": {"mean_charges_e": {"Au": 0.91, "C": 0.16, "N": -0.81, "H": 0.12, "Cl": -0.41}, "charges_of_unlike_sites_e": {"Au1": 0.84, "Au2": 0.99, "C1": 0.4, "C2": 0.51, "C3": 0.02, "C4": 0.02, "C5": -0.01, "C6": -0.02, "C7": 0.72, "C8": -0.03, "C9": 0.01, "C10": -0.01, "C11": 0.38, "C12": -0.03, "C13": -0.02, "C14": 0.02, "C15": 0.5, "N1": -0.86, "N2": -0.76, "N3": -0.87, "N4": -0.76, "H1": 0.18, "H2": 0.11, "H3": 0.15, "H4": 0.15, "H5": 0.1, "H6": 0.09, "H7": 0.11, "H8": 0.09, "H9": 0.06, "H10": 0.08, "H11": 0.18, "H12": 0.09, "Cl1": -0.45, "Cl2": -0.41, "Cl3": -0.4, "Cl4": -0.37, "Cl5": -0.43, "Cl6": -0.38}, "mean_basin_volumes_Å3": {"Au": 20.0, "C": 10.4, "N": 10.3, "H": 5.8, "Cl": 30.2}}, "ground_state": {"method": "r²SCAN+rVV10", "program": "our DFT code", "energy_above_hull_meV_per_atom": 289, "magnetic_order": "none"}, "notes_on_the_results": {"notes": ["The basins leave out 4% of the cell, where the density is under 0.001 electrons per bohr³.", "The remaining notes are on the crystal's structure and ground state.", "In our tests on crystals of molecules, so narrow a gap in r²SCAN+rVV10 was typically 25 to 40% narrower than HSE06's."]}, "run_times": {"this_property": ["Our DFT code, r²SCAN+rVV10 single point with Bader charges (78 atoms, 48 k-points): 95 s on 16 vCPUs (Intel Xeon)."]}}